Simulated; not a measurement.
{"material": "amorphous Si₇₇C₁₅H₈ at 2.190 g/cm³", "family": "covalent amorphous films", "design": {"base": "Si", "second": "C", "second_percent": 15, "third": "H", "third_percent": 8, "fourth": null, "fourth_percent": 0, "packing": 93}, "nominal_atomic_percent": {"C": 15.0, "H": 8.0, "Si": 77.0}, "method": "One cell of this glass, which learned potentials quenched from the melt and DFT then relaxed. One cell's values scatter about the glass's. Springs hindered gas molecules from forming while it was hot, and where there is Si they also hinder any O from bonding to C or H. The density is an input. So fast a quench leaves far more dangling bonds than a real film has, and the composition may really crystallise or unmix. VASP then calculated the cells in r²SCAN+rVV10 at one k-point, without spin. A cell counts as relaxed if no force is over 0.15 eV/Å. A learned potential proposes how the ions follow a strain or a field, and directions in which it slides are pinned. That can leave one cell's modulus a fifth too high. The moduli are Voigt's averages, an upper bound. Neighbours are counted within 0.4 Å of the sum of their covalent radii but not across four-membered rings, and their means are over the atoms other than hydrogen. The mean bond length averages each kind of bond's median, and leaves out bonds to hydrogen. The formation energy is from the elements' crystals and molecules, whose runs had their own cutoff and k-meshes, with no correction. The electrons' responses are plain r²SCAN's. The spectrum is of independent electrons on a finer mesh, with the empty bands raised by HSE06's shift. The index is at 633 nm, from ε∞ in a finite field, with that spectrum's dispersion. A defect's absorption can pull a cell's index below √ε∞.", "check_against_measurements": {"summary": "Against measurements on deposited films, at their measured densities, this method's mean error, and its root-mean-square error in a change, were: Young's modulus 15% high and 31% (9 cases, and 4 with no value); index 31% high and 76% (10 cases, and 7 with no value); dielectric constant κ 4% low and 23% (13 cases, and 1 with no value). Over amorphous materials of all sorts, they were 1% high and 2% for 50 bond lengths, and 1% high and 13% for 53 coordination numbers. The index did no better than predicting no change. No formation energy or thermal conductivity was compared.", "properties": {"Young's modulus": {"bar": "missed, with an error in a change of 31%, against a bar of 22% and 143% for predicting no change", "least_change_taken_as_resolved": "37%"}, "dielectric constant κ": {"bar": "missed, with an error in a change of 23%, against a bar of 15% and 40% for predicting no change", "least_change_taken_as_resolved": "27%"}, "mean bond length": {"bar": "missed, with an error in a change of 2.7% among films, against a bar of 2% and 22% for predicting no change", "least_change_taken_as_resolved": "4%"}, "mean coordination number": {"bar": "missed, with an error in a change of 13% (15% among films), against a bar of 10% and 69% for predicting no change", "least_change_taken_as_resolved": "17%"}}, "failed": {"refractive index": "an error in a change of 76%, against a bar of 3.5% and 18% for predicting no change"}}, "atoms_in_the_cell": {"C": 16, "H": 8, "Si": 81}, "density_g_per_cm3": 2.19, "youngs_modulus_gpa": 111.775, "mean_coordination": 3.918, "mean_bond_length_angstrom": 2.24, "formation_energy_ev_per_atom": 0.261, "pressure_gpa": -5.473, "bulk_modulus_gpa": 57.87, "shear_modulus_gpa": 47.439, "failures": [], "structure_from_the_learned_potential": {"cubic_cell_side_angstrom": 12.335, "positions_angstrom": {"C": [[8.935, 12.299, 1.273], [5.465, 3.795, 6.239], [6.817, 5.405, 1.736], [6.957, 3.846, 10.895], [9.018, 7.88, 2.388], [7.418, 1.122, 11.037], [6.063, 0.76, 1.514], [4.327, 1.623, 3.937], [8.45, 2.896, 1.055], [9.051, 5.656, 0.177], [9.765, 1.701, 3.73], [8.803, 3.334, 6.185], [9.477, 4.768, 3.359], [7.268, 12.204, 4.112], [7.015, 2.877, 3.705], [2.37, 3.871, 2.686]], "H": [[0.785, 3.646, 8.292], [7.404, 4.174, 8.192], [1.929, 0.008, 9.648], [2.339, 9.872, 10.558], [2.186, 5.622, 6.852], [4.979, 10.545, 10.854], [1.281, 10.281, 8.493], [3.774, 9.164, 0.075]], "Si": [[4.375, 10.511, 12.218], [5.87, 7.077, 1.479], [5.284, 11.766, 7.012], [2.937, 5.68, 8.154], [3.153, 0.073, 4.208], [11.657, 1.972, 3.456], [4.492, 10.532, 5.152], [1.21, 8.945, 4.896], [2.385, 4.473, 4.517], [7.436, 6.734, 5.542], [3.994, 2.718, 5.535], [7.627, 4.407, 0.27], [12.305, 2.437, 5.689], [7.041, 2.823, 5.629], [0.853, 3.17, 1.74], [2.261, 2.886, 10.909], [10.383, 9.189, 8.861], [8.468, 10.184, 6.68], [3.607, 7.193, 2.365], [10.817, 10.837, 3.699], [7.14, 0.453, 5.968], [2.352, 5.325, 1.445], [11.744, 5.763, 9.945], [6.014, 11.159, 1.43], [1.732, 9.18, 9.39], [5.627, 8.458, 9.156], [8.71, 3.054, 2.948], [9.258, 0.039, 7.073], [9.006, 0.017, 3.24], [4.808, 4.231, 8.075], [3.439, 8.012, 8.251], [9.196, 8.773, 0.607], [8.704, 5.998, 2.054], [6.693, 10.532, 8.551], [0.041, 8.203, 1.601], [0.123, 4.924, 5.226], [8.101, 10.806, 0.411], [4.023, 2.358, 9.306], [11.448, 9.316, 12.087], [8.427, 7.133, 11.465], [11.384, 4.614, 3.181], [7.826, 11.673, 10.471], [10.769, 9.187, 6.602], [11.594, 11.68, 11.165], [12.075, 8.142, 10.135], [1.471, 0.517, 5.992], [5.943, 4.3, 3.032], [11.695, 7.426, 5.216], [9.969, 1.903, 5.655], [7.673, 1.223, 0.645], [6.241, 5.221, 9.766], [3.682, 6.533, 4.629], [4.618, 1.636, 0.619], [10.771, 5.014, 12.027], [1.379, 0.585, 10.913], [8.803, 3.648, 8.097], [10.011, 2.749, 12.243], [5.616, 5.341, 5.104], [10.212, 5.551, 8.14], [10.634, 0.507, 0.583], [3.514, 1.078, 7.302], [3.996, 2.938, 2.509], [9.941, 11.507, 9.362], [9.016, 7.302, 9.147], [8.42, 2.631, 10.356], [2.063, 11.499, 2.26], [2.954, 12.296, 0.228], [6.426, 10.503, 3.702], [6.046, 7.179, 11.228], [1.314, 4.473, 9.433], [7.033, 6.945, 8.049], [7.335, 8.236, 3.305], [12.153, 12.254, 2.332], [0.029, 5.761, 1.315], [12.244, 10.828, 5.625], [1.987, 9.055, 2.612], [10.68, 8.418, 3.22], [6.146, 1.236, 3.34], [9.195, 5.05, 5.351], [5.832, 2.211, 10.926], [3.288, 8.529, 5.897]]}}, "structure_relaxed_by_dft": {"cubic_cell_side_angstrom": 12.335, "positions_angstrom": {"C": [[8.945, 12.282, 1.283], [5.437, 3.764, 6.254], [6.832, 5.407, 1.761], [6.943, 3.832, 10.917], [9.056, 7.874, 2.403], [7.411, 1.116, 11.047], [6.064, 0.73, 1.517], [4.344, 1.632, 3.931], [8.452, 2.884, 1.095], [9.044, 5.645, 0.176], [9.738, 1.657, 3.793], [8.758, 3.304, 6.249], [9.463, 4.752, 3.42], [7.26, 12.173, 4.083], [7.021, 2.843, 3.75], [2.579, 3.996, 2.505]], "H": [[0.814, 3.623, 8.283], [7.346, 4.168, 8.25], [1.93, 12.301, 9.629], [2.272, 9.867, 10.577], [2.173, 5.644, 6.869], [4.981, 10.578, 10.852], [1.229, 10.26, 8.469], [3.757, 9.186, 0.08]], "Si": [[4.374, 10.524, 12.217], [5.929, 7.11, 1.516], [5.281, 11.776, 7.049], [2.935, 5.682, 8.172], [3.147, 0.096, 4.215], [11.592, 2.045, 3.44], [4.484, 10.55, 5.188], [1.201, 8.996, 4.972], [2.381, 4.441, 4.387], [7.394, 6.708, 5.577], [3.967, 2.714, 5.518], [7.62, 4.396, 0.295], [12.264, 2.482, 5.692], [7.029, 2.76, 5.667], [1.54, 3.732, 0.821], [2.03, 2.788, 10.841], [10.348, 9.166, 8.847], [8.259, 10.237, 6.603], [3.72, 7.39, 2.493], [10.861, 10.834, 3.671], [7.193, 0.307, 5.956], [2.645, 5.596, 1.445], [11.662, 5.759, 9.876], [6.015, 11.121, 1.449], [1.687, 9.175, 9.391], [5.597, 8.483, 9.21], [8.701, 3.022, 2.999], [9.414, 12.258, 7.075], [9.006, 12.321, 3.246], [4.798, 4.22, 8.097], [3.431, 8.021, 8.299], [9.203, 8.754, 0.614], [8.728, 5.973, 2.082], [6.684, 10.538, 8.617], [0.105, 8.115, 1.617], [0.157, 4.893, 5.096], [8.11, 10.783, 0.425], [4.016, 2.338, 9.342], [11.465, 9.239, 12.105], [8.419, 7.126, 11.457], [11.351, 4.455, 3.11], [7.825, 11.656, 10.499], [10.627, 9.284, 6.567], [11.563, 11.601, 11.205], [12.034, 8.123, 10.102], [1.467, 0.57, 6.009], [5.996, 4.288, 3.061], [11.711, 7.466, 5.284], [9.934, 1.881, 5.707], [7.68, 1.21, 0.671], [6.233, 5.217, 9.762], [3.653, 6.529, 4.684], [4.646, 1.622, 0.615], [10.736, 4.995, 11.973], [1.339, 0.45, 10.912], [8.749, 3.634, 8.145], [10.001, 2.741, 12.245], [5.583, 5.322, 5.11], [10.133, 5.55, 8.061], [10.637, 0.504, 0.581], [3.483, 1.087, 7.328], [4.119, 2.969, 2.471], [9.939, 11.461, 9.398], [8.967, 7.307, 9.135], [8.422, 2.621, 10.384], [2.047, 11.541, 2.284], [2.95, 12.302, 0.24], [6.411, 10.475, 3.727], [6.039, 7.173, 11.24], [1.259, 4.512, 9.417], [6.963, 6.966, 8.077], [7.364, 8.255, 3.314], [12.158, 0.019, 2.345], [0.007, 5.614, 1.279], [12.208, 10.886, 5.651], [1.965, 9.116, 2.682], [10.733, 8.363, 3.234], [6.157, 1.218, 3.337], [9.144, 5.036, 5.421], [5.831, 2.204, 10.946], [3.287, 8.544, 5.954]]}}, "run_times": ["melt and quenches on learned NEPs in LAMMPS, and an anneal on PET-MAD-S 1.6, 6 runs (105 to 110 atoms): 3,379 to 4,289 s each on 4 vCPUs (AMD EPYC).", "r²SCAN+rVV10 relaxation in VASP, 6 runs (105 to 110 atoms): 366 to 1,423 s each on 16 vCPUs (AMD EPYC, Intel Xeon).", "r²SCAN response to a field in VASP, with no result, 2 runs: 57 to 76 s each on 16 vCPUs (Intel Xeon).", "r²SCAN+rVV10 elastic constants in VASP, 6 runs (105 to 110 atoms): 937 to 2,187 s each on 16 vCPUs (AMD EPYC, Intel Xeon).", "HSE06 levels in VASP, 4 runs (105 to 110 atoms): 118 to 738 s each on 16 vCPUs (AMD EPYC, Intel Xeon).", "r²SCAN optical spectrum in VASP, 4 runs (105 to 110 atoms): 410 to 1,276 s each on 16 vCPUs (AMD EPYC, Intel Xeon).", "r²SCAN response to a field in VASP, 2 runs (105 to 110 atoms): 998 to 2,718 s each on 16 vCPUs (AMD EPYC, Intel Xeon).", "r²SCAN+rVV10 force constants in VASP (105 atoms): 934 s on 16 vCPUs (AMD EPYC).", "r²SCAN+rVV10 force constants in VASP, with no result: 544 s on 16 vCPUs (AMD EPYC)."]}